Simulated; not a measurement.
{"material": "amorphous SiO₂/largely crystalline HfO₂ with an oxide layer of 50% Ce and 50% Po", "family": "dipole layers between amorphous silica and largely crystalline hafnia", "design": {"dopant": "Ce", "codopant": "Po", "share": 50}, "added_cations_1e14_per_cm2": {"Ce": 3.63, "Po": 3.63}, "method": "Learned potentials made this structure. NEP89 quenched the two films, and PET-MAD relaxed them, and then, with every mass set to 25 u, melted the middle of the stack at 5000 K, held it at 3200 K for 4.5 ps, cooled it to 1400 K in 9 ps and then to 100 K, and relaxed it. r²SCAN at 500 eV (PAW, Γ point, dipole correction) then relaxed it for up to 12 steps, towards 0.12 eV/Å. Atoms tagged 0 stayed where the potentials put them, and those tagged 2 moved as one body. The undoped stacks' and crystalline oxides' values were calculated beforehand in the DFT code, with the same PAW files. A threshold shift is the vacuum step of a blank, which is the same stack with a layer of HfO₂, less this stack's.", "check_against_measurements": "This method missed its check: for six elements, differences between mean shifts were 0.32 V off, where 0.25 was allowed and predicting no change gives 0.44. That supports a large change's direction, and not its size. The other quantities are unchecked. No measured shift was compared for Ce. No measured shift was compared for Po.", "limits": "There is no silicon channel, gate metal or fixed charge, and the layer was put at the interface by hand. The potentials have no explicit long-range electrostatics. PET-MAD's energies favour large dipoles more than r²SCAN's do, so it probably exaggerates differences between layers. The slab's free faces can set its gap. The melt's height is fixed by an assumed volume for each oxide, which the added thickness mostly repeats.", "note": "This is one small glass. Its step scatters from glass to glass by 0.6 to 1.2 V, depending on the layer, so only the mean of many is a prediction. A state's shares are as the DFT code divides it among the atoms, and another division would give other shares.", "zero_of_the_shifts": "The blank only adds HfO₂ to HfO₂, which should shift nothing, yet its vacuum step lies 0.26 ± 0.05 V from that of the stack with no layer, for an unknown cause. So the zero of these shifts is unsure by about that much, and those from the blank were mostly more negative than the measured ones.", "threshold_shift_of_all_cells_V": {"mean": -0.741, "standard_error": 0.06, "cells": 122, "mean_from_the_stack_with_no_layer": -0.474}, "r2SCAN": {"vacuum_step_hafnia_less_silica_eV": -0.186, "slab_gap_eV": 0.844, "highest_filled_state_shares": {"O": 0.95, "Si": 0.0, "Hf": 0.04, "Po": 0.0, "Ce": 0.0}, "lowest_empty_state_shares": {"O": 0.03, "Si": 0.0, "Hf": 0.0, "Po": 0.0, "Ce": 0.97}, "threshold_shift_V": -1.441, "largest_force_left_eV_per_angstrom": 0.079, "dopants": {"Ce": {"effective_coordination_number": 5.58, "oxygen_bond_angstrom": 2.251, "share_of_its_oxygens_on_Si": 0.33, "share_of_its_oxygens_on_Hf": 0.62}, "Po": {"effective_coordination_number": 4.38, "oxygen_bond_angstrom": 2.138, "share_of_its_oxygens_on_Si": 0.5, "share_of_its_oxygens_on_Hf": 0.56}}, "Si_O_Si_bridges": 40, "oxygens_on_one_Si": 16, "O_O_bonds": 0}, "structure_from_the_learned_potentials": {"cell_angstrom": [10.5, 10.5, 30.0], "elements": "O O O Si O Si Si Si O O O O O O Si O Si Si O O O O O O Si O Si O O Si Si Si O Si O O O Si Si O O O O O O O O Si O O O Si O Si O O O O O O Si O Si O Si O Si O Si O Si O O O O O O O Hf O O O O O O Hf Hf Hf O Hf O Hf O O Hf O O O O O O O O O O Hf O O Hf O O O O Hf O Hf Hf O O O O Hf O Hf O O Hf O O O Hf Hf O O Hf Hf Hf Hf O Hf Hf O O Hf Po Ce O Po O Po O O Ce O O Ce Po O Ce O O O O O O O O O", "tags": "101000111111111001111000110001010101111100111011101011100000001001110000112112112122122211111222121211211222112211112222212112211111212222212221111111111111111111111111", "positions_angstrom": [[6.039, 8.183, 14.915], [4.009, 0.845, 5.994], [8.876, 3.262, 13.785], [4.506, 9.771, 6.109], [3.148, 3.468, 6.462], [2.521, 4.906, 7.058], [3.108, 5.198, 10.03], [8.37, 2.999, 9.313], [4.002, 6.108, 15.62], [9.541, 6.547, 11.473], [4.646, 10.268, 13.678], [1.426, 6.945, 15.432], [1.557, 5.569, 10.432], [8.2, 8.876, 12.453], [5.442, 6.934, 15.808], [4.399, 2.02, 8.354], [7.486, 9.611, 6.3], [5.497, 1.621, 9.499], [5.862, 3.729, 17.255], [2.778, 2.395, 12.485], [6.898, 6.929, 11.214], [7.993, 0.663, 6.159], [10.472, 0.589, 6.544], [8.596, 8.468, 5.886], [4.145, 2.988, 11.84], [4.186, 6.177, 10.752], [9.773, 7.464, 6.442], [3.448, 8.718, 5.398], [9.188, 4.302, 8.572], [1.898, 2.442, 13.816], [3.411, 1.947, 7.057], [8.345, 7.688, 11.394], [0.634, 7.739, 5.553], [8.001, 2.025, 14.309], [2.069, 1.305, 7.715], [2.506, 9.961, 12.115], [3.235, 8.147, 13.818], [3.855, 9.255, 12.722], [0.686, 6.658, 11.279], [6.731, 2.699, 9.2], [2.666, 6.396, 6.35], [0.243, 10.16, 8.939], [8.803, 8.637, 10.055], [6.63, 2.569, 15.05], [7.656, 1.001, 13.123], [9.349, 5.873, 6.369], [5.945, 10.469, 9.598], [1.666, 7.672, 14.019], [0.848, 8.021, 10.388], [8.902, 1.745, 8.438], [5.013, 1.842, 11.038], [9.834, 4.478, 7.083], [4.758, 8.53, 11.538], [1.077, 10.278, 12.853], [8.774, 2.579, 10.806], [1.863, 9.152, 7.238], [10.144, 7.732, 8.019], [6.03, 9.548, 5.528], [9.42, 3.087, 6.278], [0.948, 4.583, 7.232], [9.185, 1.55, 6.837], [3.348, 5.159, 8.415], [5.372, 7.242, 10.723], [7.209, 9.273, 7.863], [2.166, 7.961, 6.124], [3.028, 2.398, 15.014], [10.292, 8.644, 9.339], [3.177, 7.728, 20.648], [1.078, 0.036, 7.599], [4.611, 9.432, 7.707], [5.838, 8.989, 8.661], [5.655, 7.423, 9.05], [0.635, 0.772, 21.012], [5.887, 7.76, 20.955], [1.72, 4.271, 24.55], [3.421, 9.504, 18.869], [0.987, 3.753, 14.051], [4.159, 0.762, 24.6], [2.015, 9.476, 20.447], [1.038, 1.079, 13.826], [1.756, 2.525, 22.593], [8.633, 6.013, 18.7], [1.719, 0.771, 24.546], [6.972, 7.766, 24.55], [8.444, 0.811, 20.869], [5.597, 4.266, 23.076], [0.349, 4.268, 23.074], [8.265, 6.014, 24.174], [0.653, 4.33, 20.828], [7.277, 2.482, 20.509], [0.718, 8.987, 13.798], [1.952, 6.089, 20.417], [5.841, 4.097, 20.763], [4.162, 4.264, 24.6], [5.597, 0.764, 23.078], [9.41, 0.767, 24.602], [10.434, 0.059, 11.747], [1.758, 9.516, 22.592], [8.715, 3.732, 16.59], [9.413, 4.266, 24.6], [5.866, 6.036, 19.032], [5.911, 9.51, 19.083], [9.728, 2.519, 22.784], [5.029, 7.821, 17.118], [4.995, 3.827, 12.914], [8.263, 9.514, 24.176], [9.733, 9.519, 22.786], [4.48, 2.514, 22.787], [7.201, 2.175, 17.088], [8.357, 7.775, 20.498], [7.007, 6.017, 22.591], [9.731, 6.017, 22.781], [0.699, 4.435, 16.668], [4.591, 4.371, 18.942], [6.241, 1.91, 18.885], [9.909, 0.77, 19.433], [8.262, 2.516, 24.177], [4.482, 9.513, 22.784], [7.008, 9.511, 22.593], [6.972, 4.268, 24.547], [1.721, 7.765, 24.544], [4.62, 0.65, 19.362], [1.758, 6.013, 22.588], [7.305, 5.988, 20.408], [8.389, 4.205, 20.466], [4.482, 6.014, 22.784], [0.346, 0.77, 23.077], [5.856, 0.752, 21.023], [0.892, 6.176, 18.583], [3.264, 4.042, 17.165], [7.291, 9.536, 20.511], [2.084, 2.596, 20.529], [9.413, 7.764, 24.597], [4.453, 1.184, 17.15], [0.349, 7.765, 23.072], [5.6, 7.764, 23.077], [3.013, 6.013, 24.172], [3.012, 2.516, 24.175], [4.162, 7.763, 24.601], [4.7, 7.818, 19.223], [3.013, 9.513, 24.174], [7.005, 2.515, 22.594], [6.969, 0.765, 24.547], [2.239, 5.774, 16.913], [9.826, 4.587, 15.051], [9.72, 7.943, 18.699], [6.582, 0.033, 16.416], [7.904, 9.442, 15.256], [3.582, 2.458, 19.099], [5.088, 4.081, 15.162], [1.318, 6.689, 12.76], [6.437, 5.686, 15.39], [9.873, 4.233, 18.713], [2.479, 10.385, 16.071], [3.505, 3.769, 10.573], [8.466, 0.432, 11.27], [2.538, 1.895, 16.965], [0.672, 9.714, 18.909], [4.421, 9.834, 15.818], [8.864, 8.312, 16.591], [3.386, 6.146, 18.623], [8.596, 9.795, 18.888], [0.778, 2.361, 18.959], [8.648, 2.254, 18.663], [0.634, 7.765, 20.856], [8.647, 1.201, 15.573], [3.109, 0.719, 20.767], [3.154, 4.412, 20.502]]}, "structure_after_r2SCAN": {"cell_angstrom": [10.5, 10.5, 30.0], "elements": "O O O Si O Si Si Si O O O O O O Si O Si Si O O O O O O Si O Si O O Si Si Si O Si O O O Si Si O O O O O O O O Si O O O Si O Si O O O O O O Si O Si O Si O Si O Si O Si O O O O O O O Hf O O O O O O Hf Hf Hf O Hf O Hf O O Hf O O O O O O O O O O Hf O O Hf O O O O Hf O Hf Hf O O O O Hf O Hf O O Hf O O O Hf Hf O O Hf Hf Hf Hf O Hf Hf O O Hf Po Ce O Po O Po O O Ce O O Ce Po O Ce O O O O O O O O O", "tags": "101000111111111001111000110001010101111100111011101011100000001001110000112112112122122211111222121211211222112211112222212112211111212222212221111111111111111111111111", "positions_angstrom": [[6.328, 7.934, 14.738], [4.009, 0.845, 5.994], [9.192, 3.063, 13.725], [4.506, 9.771, 6.109], [3.148, 3.468, 6.462], [2.521, 4.906, 7.058], [3.18, 5.161, 10.034], [8.369, 3.005, 9.296], [4.299, 5.862, 15.449], [9.63, 6.463, 11.42], [4.872, 10.127, 13.676], [1.684, 6.797, 15.404], [1.628, 5.497, 10.438], [8.329, 8.739, 12.467], [5.755, 6.683, 15.638], [4.399, 2.02, 8.354], [7.486, 9.611, 6.3], [5.545, 1.62, 9.452], [6.19, 3.46, 17.184], [2.936, 2.26, 12.384], [6.983, 6.843, 11.152], [7.993, 0.663, 6.159], [10.472, 0.589, 6.544], [8.596, 8.468, 5.886], [4.285, 2.944, 11.807], [4.237, 6.158, 10.759], [9.773, 7.464, 6.442], [3.448, 8.718, 5.398], [9.188, 4.302, 8.572], [2.1, 2.366, 13.738], [3.411, 1.947, 7.057], [8.428, 7.592, 11.374], [0.634, 7.739, 5.553], [8.325, 1.829, 14.265], [2.069, 1.305, 7.715], [2.66, 9.881, 12.143], [3.416, 8.018, 13.762], [4.021, 9.179, 12.722], [0.77, 6.608, 11.255], [6.742, 2.732, 9.118], [2.666, 6.396, 6.35], [0.243, 10.16, 8.939], [8.869, 8.591, 10.064], [6.941, 2.352, 14.97], [7.918, 0.829, 13.074], [9.349, 5.873, 6.369], [5.963, 10.468, 9.558], [1.847, 7.58, 14.008], [0.928, 7.965, 10.341], [8.902, 1.745, 8.438], [5.17, 1.827, 11.01], [9.834, 4.478, 7.083], [4.9, 8.5, 11.502], [1.233, 10.194, 12.884], [8.752, 2.551, 10.785], [1.863, 9.152, 7.238], [10.144, 7.732, 8.019], [6.03, 9.548, 5.528], [9.42, 3.087, 6.278], [0.948, 4.583, 7.232], [9.185, 1.55, 6.837], [3.348, 5.159, 8.415], [5.45, 7.191, 10.704], [7.209, 9.273, 7.863], [2.166, 7.961, 6.124], [3.235, 2.294, 14.915], [10.347, 8.62, 9.339], [3.539, 7.448, 20.51], [1.078, 0.036, 7.599], [4.611, 9.432, 7.707], [5.838, 8.989, 8.661], [5.655, 7.423, 9.05], [0.997, 0.478, 20.854], [6.26, 7.462, 20.803], [2.086, 3.965, 24.4], [3.765, 9.218, 18.69], [1.238, 3.716, 13.899], [4.524, 0.456, 24.45], [2.361, 9.181, 20.299], [1.199, 1.023, 13.812], [2.121, 2.218, 22.444], [8.984, 5.714, 18.565], [2.084, 0.465, 24.397], [7.337, 7.459, 24.401], [8.809, 0.512, 20.737], [5.962, 3.959, 22.927], [0.714, 3.961, 22.925], [8.63, 5.708, 24.025], [1.0, 4.02, 20.661], [7.629, 2.176, 20.375], [0.908, 8.916, 13.858], [2.301, 5.815, 20.284], [6.185, 3.78, 20.604], [4.527, 3.958, 24.451], [5.962, 0.457, 22.928], [9.775, 0.461, 24.453], [10.578, -0.074, 11.771], [2.123, 9.209, 22.443], [9.048, 3.48, 16.507], [9.778, 3.96, 24.45], [6.213, 5.748, 18.907], [6.249, 9.213, 18.936], [10.094, 2.212, 22.635], [5.378, 7.531, 16.978], [5.101, 3.758, 12.913], [8.628, 9.208, 24.026], [10.098, 9.213, 22.637], [4.845, 2.208, 22.637], [7.54, 1.9, 16.988], [8.724, 7.492, 20.328], [7.372, 5.71, 22.442], [10.096, 5.71, 22.632], [1.026, 4.193, 16.516], [4.939, 4.101, 18.841], [6.593, 1.579, 18.748], [10.251, 0.472, 19.292], [8.627, 2.21, 24.028], [4.847, 9.207, 22.635], [7.373, 9.204, 22.444], [7.337, 3.962, 24.398], [2.086, 7.458, 24.394], [4.962, 0.359, 19.221], [2.123, 5.706, 22.438], [7.671, 5.708, 20.267], [8.734, 3.908, 20.345], [4.847, 5.707, 22.635], [0.711, 0.463, 22.927], [6.211, 0.449, 20.869], [1.233, 5.894, 18.449], [3.609, 3.8, 17.031], [7.641, 9.246, 20.362], [2.434, 2.297, 20.388], [9.778, 7.458, 24.447], [4.74, 0.962, 16.995], [0.714, 7.459, 22.922], [5.965, 7.457, 22.928], [3.378, 5.707, 24.023], [3.377, 2.209, 24.026], [4.527, 7.457, 24.451], [5.057, 7.525, 19.093], [3.378, 9.206, 24.025], [7.37, 2.208, 22.445], [7.334, 0.458, 24.398], [2.562, 5.529, 16.794], [10.088, 4.404, 14.993], [10.055, 7.659, 18.515], [6.884, -0.216, 16.328], [8.154, 9.185, 15.14], [3.923, 2.179, 18.967], [5.364, 3.836, 15.151], [1.397, 6.658, 12.734], [6.741, 5.42, 15.284], [10.217, 3.947, 18.615], [2.725, 10.19, 15.974], [3.643, 3.745, 10.55], [8.629, 0.373, 11.214], [2.832, 1.672, 16.847], [1.016, 9.416, 18.76], [4.672, 9.573, 15.806], [9.09, 7.997, 16.422], [3.727, 5.884, 18.485], [8.933, 9.52, 18.73], [1.144, 2.05, 18.792], [8.999, 1.969, 18.542], [0.992, 7.472, 20.703], [8.978, 0.954, 15.483], [3.468, 0.416, 20.619], [3.495, 4.133, 20.37]]}, "run_times": ["melt and quench of 2 cells with the learned potential PET-MAD, 64 runs (168 atoms): 2,161 to 6,933 s each on 4 vCPUs (AMD EPYC, Intel Xeon).", "r²SCAN relaxation, 127 runs (168 atoms): 713 to 6,654 s each on 16 vCPUs (AMD EPYC, Intel Xeon).", "HSE06 single point, 4 runs (168 atoms): 959 to 1,657 s each on 16 vCPUs (AMD EPYC, Intel Xeon).", "r²SCAN relaxation, with no result as it passed its time limit: 21,604 s on 16 vCPUs (Intel Xeon)."]}